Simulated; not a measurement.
{"formula": "Ra2MgBi2", "space_group": "Ibam", "property": "electric field gradients and quadrupole couplings", "method": {"name": "r²SCAN+rVV10", "program": "dft", "known_error": "In our tests on 74 crystals, 83 quadrupole couplings of various elements lay typically 10% from the measured ones, and within 25% four times in five, though small ones can be far off."}, "notes": ["The gradients are for atoms at rest. Vzz is the tensor's principal value of largest size. A coupling is the size of eQVzz/h, for the isotope's tabulated quadrupole moment Q (Stone, IAEA, INDC(NDS)-0833, 2021, and for Bi arXiv:2503.19488). The gradients are calculated with harder PAW data than usual, which can change the gradients at elements other than Bi by about a tenth.", "Spin–orbit coupling is left out, which can move the gradients at and beside Bi. In our tests it moved some heavy elements' by next to nothing, and Bi's in Bi₂Se₃ by over half.", "The remaining notes are on the crystal's structure and ground state.", "Nearly all the compounds of Ra from which the hull is built are copies of like elements' compounds, so a missing competing phase is likelier than usual.", "The ground state's two gaps alone don't show whether spin–orbit coupling has inverted the bands.", "Without spin–orbit coupling, the gap in r²SCAN+rVV10 of a compound of Pb, Bi or Po can be far wider than the real one, as it is in PbTe and Bi₂Te₃.", "With spin–orbit coupling a gap in r²SCAN+rVV10 is usually too narrow, unless the bands are inverted, so it needn't be nearer the real one than the gap without."], "caution": "Some of these results are doubtful; see the notes after them.", "values": {"sites": {"Ra": {"Vzz_1e21_V_per_m2": -6.75, "asymmetry": 0.06}, "Mg": {"Vzz_1e21_V_per_m2": -0.115, "asymmetry": 0.69, "isotope": "25Mg", "quadrupole_coupling_size_MHz": 0.552, "highest_NQR_line_MHz": 0.154}, "Bi": {"Vzz_1e21_V_per_m2": -11.1, "asymmetry": 0.9, "Vzz_axis": "at 87° to its shortest bond (to Mg)", "isotope": "209Bi", "quadrupole_coupling_size_MHz": 113, "highest_NQR_line_MHz": 17.6}}}, "structure": {"cell": {"a": 7.684, "b": 14.893, "c": 7.295}, "sites": [["Ra", "8j", 0.1893, 0.3592, 0], ["Mg", "4a", 0, 0, 0.25], ["Bi", "8j", 0.2103, 0.1122, 0]], "relaxed_in": "r²SCAN+rVV10", "starting_structure": "a guess, made by putting other elements into another crystal's structure, with its cell estimated from like compounds, by learned potentials and a fit to DFT's volumes"}, "ground_state": {"method": "r²SCAN+rVV10", "program": "dft", "energy_above_hull_meV_per_atom": 0, "magnetic_order": "none"}, "notes_on_the_results": {"notes": ["By Löwdin's projections, Bi's p orbital along the axis of Vzz holds 1.41 electrons, and the two across it 1.39 each on average. These counts move charge from anions to cations, so they compare only between sites with like neighbours, and to about 0.03 electron. In our tests an imbalance of under 0.2 electron followed the gradient poorly.", "Where the asymmetry is near 1, Vzz's sign and axis say little."]}, "run_times": {"this_property": ["r²SCAN+rVV10 single point with electric field gradients (10 atoms, 96 k-points, 800 eV cutoff): 99 s on 4 vCPUs (Intel Xeon).", "r²SCAN+rVV10 single point (10 atoms, 96 k-points): 61 s on 4 vCPUs (Intel Xeon).", "Together these used 11 vCPU-minutes."]}}